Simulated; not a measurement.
{"formula": "ScTi3", "space_group": "Pmm2", "property": "magnetic ordering temperature, exchange couplings and magnons", "method": {"name": "r²SCAN linear response, with a classical Monte Carlo", "program": "The DFT code and UppASD 6.0.2"}, "notes": ["The spins are turned slightly, with all the electrons free to relax, and the energy is mapped on E = −Σ J e·e over pairs of unit vectors, so a positive J favours parallel spins.", "The response is on a k-mesh of 704 points, with 92 empty bands and a smearing of 0.1 eV.", "The model leaves out anisotropy, which can hold a collinear order against a small gain.", "The Curie–Weiss temperature is much rougher than an ordering temperature, and can have the wrong sign where couplings compete.", "A coupling's neighbours are the number of such pairs that an atom of its first site has, on average.", "An element's sites are numbered as they come in the structure."], "caution": "Some of these results are doubtful; see the notes after them.", "structure": {"cell": {"a": 3.021, "b": 4.735, "c": 5.28}, "sites": [["Sc", "1a", 0, 0, 0], ["Ti", "1b", 0, 0.5, 0.3402], ["Ti", "1c", 0.5, 0, 0.4984], ["Ti", "1d", 0.5, 0.5, 0.811]], "relaxed_in": "r²SCAN", "starting_structure": "a calculated one from the Alexandria database"}, "values": {"neel_temperature_K": null, "mean_field_temperature_K": null, "curie_weiss_temperature_K": 74, "model_keeps_the_order": false, "magnon_bandwidth_meV": null, "mean_spins_within_spheres_μB": {"Ti3": 0.45}, "chief_couplings": [{"pair": "Ti3–Ti3", "distance_Å": 3.02, "neighbours": 2, "spins": "opposed", "J_meV": -5.51}, {"pair": "Ti3–Ti3", "distance_Å": 4.73, "neighbours": 2, "spins": "parallel", "J_meV": 6.97}, {"pair": "Ti3–Ti3", "distance_Å": 5.28, "neighbours": 2, "spins": "opposed", "J_meV": 3.05}, {"pair": "Ti3–Ti3", "distance_Å": 5.62, "neighbours": 4, "spins": "opposed", "J_meV": -0.32}, {"pair": "Ti3–Ti3", "distance_Å": 6.08, "neighbours": 4, "spins": "parallel", "J_meV": 1.93}, {"pair": "Ti3–Ti3", "distance_Å": 7.09, "neighbours": 4, "spins": "opposed", "J_meV": 1.05}, {"pair": "Ti3–Ti3", "distance_Å": 9.47, "neighbours": 2, "spins": "parallel", "J_meV": 1.26}]}, "ground_state": {"method": "r²SCAN", "program": "dft", "energy_above_hull_meV_per_atom": 78, "magnetic_order": "antiferromagnetic"}, "notes_on_the_results": {"notes": ["In this calculation it is a metal. The moment on Ti2 (0.18 μB) counts as induced, and not as a spin.", "All of one atom's couplings add up to: Ti3 +27.7 meV. In such a sum each counts as positive where it favours this order. The model fades them out between 7 and 14 Å, and each sum is of the faded ones, though the chief couplings are given whole. In the model, parallel spins lie 4.3 meV per spin above this order, with the structure held.", "Cooled in UppASD, the model ends in a spiral or canted state, 1.6 meV per spin below this order. That gain is 10.3% of the cooled state's energy. In that state the Ti3–Ti3 pairs at 5.28 Å that are opposed in this order have a mean cosine of +1.00, and the Ti3–Ti3 pairs at 6.08 Å that are parallel in this order have a mean cosine of −0.38.", "In a classical Monte Carlo (UppASD) the cooled state orders at 75 K, against 119 K in mean field. Since that state isn't the collinear order that was calculated, neither of its temperatures is given as a value. Couplings from small turns may not hold so far from the calculated order, so they suggest only that turning some spins would lower it. Moments this small change their size as they turn, which the model leaves out, so the temperatures may be wrong by a factor of two or more.", "The remaining notes are on the crystal's structure and ground state.", "DFT often gives a metal weak moments that the real one lacks, so this one's may not be real."]}, "run_times": {"this_property": ["r²SCAN single point (8 atoms, 96 k-points, spin-polarised, light settings): 26 s on 4 vCPUs (Intel Xeon).", "r²SCAN single point with exchange couplings (8 atoms, 704 k-points, spin-polarised): 45 min on 16 vCPUs (Intel Xeon).", "UppASD, classical Heisenberg Monte Carlo temperature scan with the model's ground state (2 spins and 140 couplings per cell, supercells of some thousands of spins): 34 s on 16 vCPUs (AMD EPYC).", "Together these used 12 vCPU-hours."]}}